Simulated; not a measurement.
{"formula": "BaPdZnSn2", "space_group": "P4/nmm", "property": "relaxed structure and formation energy", "method": {"name": "r²SCAN", "program": "dft", "known_error": "On alloys and other crystals with few anions or none in our tests, it missed measured formation enthalpies by 0.05 eV per atom and volumes by 1.5% on average. Its competing phases and elements may have used any of our builds. Put on one zero, their energies agreed within 0.13 meV per atom in nine of ten, but about one magnetic run in fifty ended in another state."}, "notes": ["A learned potential took the relaxation's first steps, and DFT finished it. No distortion of lower symmetry was looked for, except any that an order of spins or orbitals brings, so the crystal may be unstable against one.", "The values with spin–orbit coupling rest on a further run, with no atom moved. All the others leave it out.", "The hull is built from a list of measured and predicted phases of these elements, in the same method. Most of those were relaxed by a learned potential and then loosely by DFT, which in a few left the potential's cell as it was.", "In our tests the cohesive energies of 22 transition metals missed by 0.4 eV per atom on average, and a compound carries its elements' errors in proportion.", "The states at the Fermi level are averaged over about 0.1 eV.", "A label such as Sn1 counts that element's sites, in the structure's order.", "Our list of phases has no other structure of this formula, so none was compared.", "r²SCAN puts grey tin, the reference for Sn, about 0.1 eV per atom too far below white tin, the metal (against the real difference in Mehl et al., arXiv:2010.07168). So a metal's formation energy can be about 0.1 eV too high for each Sn atom, as our fit to measured intermetallics also finds, with a wide scatter. That changes its energy above the hull only where elemental Sn is a competing phase."], "values": {"formation_energy_eV_per_atom": -0.625, "energy_above_hull_meV_per_atom": 31, "cohesive_energy_eV_per_atom": 3.45, "band_gap_eV": 0.0, "states_at_fermi_level_per_eV_per_atom": 0.4, "unenhanced_sommerfeld_coefficient_mJ_per_K2_per_mol_of_atoms": 0.95, "density_g_per_cm3": 7.27, "volume_Å3_per_atom": 24.97, "magnetic_order": "none", "formation_energy_with_spin_orbit_eV_per_atom": -0.623, "band_gap_with_spin_orbit_eV": 0.0, "states_at_fermi_level_with_spin_orbit_per_eV_per_atom": 0.41, "dimensions_of_bonding": 3, "is_polar": false, "nearest_neighbours_Å": {"Pd–Sn": 2.72, "Zn–Sn": 2.81, "Ba–Sn": 3.56}, "neighbours": {"Ba": "8 Sn (4 at 3.56 and 4 at 3.70 Å), 4 Zn at 3.63 Å and 4 Pd at 3.65 Å [1 more Sn at 4.28 Å]", "Pd": "5 Sn (1 at 2.72 and 4 at 2.73 Å) and 4 Ba at 3.65 Å", "Zn": "4 Sn at 2.81 Å, 4 Zn at 3.34 Å and 4 Ba at 3.63 Å", "Sn1": "4 Pd at 2.73 Å, 4 Sn at 3.34 Å and 4 Ba at 3.70 Å [distorted cuboctahedron]", "Sn2": "1 Pd at 2.72 Å, 4 Zn at 2.81 Å and 4 Ba at 3.56 Å"}, "lowest_mixture_of_other_formulas": [{"formula": "BaSn2", "space_group": "P-3m1", "share_of_atoms": 0.6, "formation_energy_eV_per_atom": -0.696, "structure_is_from": "the Materials Project"}, {"formula": "PdZn", "space_group": "P4/mmm", "share_of_atoms": 0.4, "formation_energy_eV_per_atom": -0.596, "structure_is_from": "the Materials Project"}], "energy_above_that_mixture_meV_per_atom": 31}, "structure": {"origin_choice": 2, "cell": {"a": 4.718, "c": 11.216}, "sites": [["Ba", "2c", 0.25, 0.25, 0.2463], ["Pd", "2c", 0.25, 0.25, 0.6224], ["Zn", "2a", 0.75, 0.25, 0], ["Sn", "2b", 0.75, 0.25, 0.5], ["Sn", "2c", 0.25, 0.25, 0.8646]], "relaxed_in": "r²SCAN", "before_relaxation": {"source": "a calculated one from the Open Quantum Materials Database", "space_group": "P4/nmm", "origin_choice": 2, "cell": {"a": 4.762, "c": 11.316}, "sites": [["Ba", "2c", 0.25, 0.25, 0.2465], ["Pd", "2c", 0.25, 0.25, 0.6227], ["Zn", "2a", 0.75, 0.25, 0], ["Sn", "2b", 0.75, 0.25, 0.5], ["Sn", "2c", 0.25, 0.25, 0.8636]]}}, "notes_on_the_results": {"notes": ["The formation energy is relative to bcc Ba, fcc Pd (ferromagnetic in r²SCAN, unlike the real metal; the moments lower that metal by about 10 meV per Pd atom), hcp Zn and grey Sn.", "No lower state came from starting with parallel or opposed spins."]}, "run_times": {"relaxation_and_ground_state": ["The learned potential PET-MAD, first guess at the structure, which DFT may not use (10 atoms): 12 s on 4 vCPUs (Intel Xeon).", "r²SCAN single point, 9 runs: from 9 s (10 atoms, 128 k-points, light settings) to 29 s (20 atoms, 64 k-points, spin-polarised, light settings) on 4 vCPUs (AMD EPYC), summing to 2.6 min.", "r²SCAN single point, 2 runs (20 atoms, 64 k-points, spin-polarised, light settings): 17 s each on 16 vCPUs (AMD EPYC).", "r²SCAN relaxation (10 atoms, 144 k-points, 5 steps): 22 s on 4 vCPUs (AMD EPYC).", "r²SCAN relaxation (10 atoms, 384 k-points, 4 steps): 11 s on 16 vCPUs (AMD EPYC).", "r²SCAN single point with band energies (10 atoms, 196 k-points, bands at 101 k-points): 12 s on 16 vCPUs (AMD EPYC).", "r²SCAN single point with density of states (10 atoms, 72 k-points, 576-point k-mesh for the density of states): 25 s on 4 vCPUs (AMD EPYC).", "r²SCAN+SOC single point with density of states (10 atoms, 72 k-points, 576-point k-mesh for the density of states): 25 s on 16 vCPUs (AMD EPYC).", "Together these used 36 vCPU-minutes."]}}